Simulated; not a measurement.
{"material": "amorphous Ba₀.₈Zr₀.₂O₁.₂ on monolayer WSe₂", "family": "amorphous insulators on monolayer channels", "design": {"channel": "WSe2", "host": "Ba", "guest": "Zr", "share": 0.2, "nitrogen": 0}, "what": "one cell of amorphous Ba₀.₈Zr₀.₂O₁.₂", "formula": "Ba32Zr8O48", "method": "Quenched from the melt with the learned potential PET-MAD, which also gave the vibrations, and relaxed with its cell in r²SCAN (our DFT code). The gap with vibrations is from one snapshot, so its difference from the gap at rest is noisy. A gap is at Γ. It passes over one filled level for every 20 anions, and up to as many empty ones that are spread over fewer than ten atoms. Our DFT code is version 0.2.0, and VASP is version 6.6.1, in our patched build r10. PET-MAD gives forces in two ways, as the gradient of its energy and by a quicker direct prediction, which needn't agree with it. This cell was quenched with the gradient, and the glasses in the method's own check against measurements with the direct forces. The optical permittivity is from r²SCAN in VASP.", "check_against_measurements": {"summary": "This method failed its check, against 20 barriers for holes by photoemission on MoS₂ and WS₂ of one or more layers. A change of insulator was 1.31 eV off (root mean square), where 0.5 was allowed and predicting no change gives 1.28. The values were 1.0 eV off, and the worst, one each of TiO₂ and ZnO, 2.5 eV. Three changes of channel on silica were 0.95 eV off, against 0.57. Six conduction edges by internal photoemission were from 0.4 eV too low to 1.4 eV too high. These figures are from before hydrogen was tethered to the anions in the melt. The channel's gap, which the barrier for electrons subtracts, is unchecked, as are the density, the permittivity and the bonds.", "properties": {}}, "caveats": ["By our own rule, a cell is partly crystallised if its cations' strongest Bragg peak is over half a perfect crystal's. Glassy ones have 0.15 to 0.4 of it, and some lie between.", "The hybrid's gaps of these glasses can miss those of real films by about 2 eV either way. Silica's is 9.9 eV against a measured 8.9 (Afanas'ev and Stesmans, 2000)."], "quench_ps": 14.4, "partly_crystallised": false, "density_g_cm3": 5.143, "optical_permittivity_zz": 3.548, "gap_ev": {"r2scan": 3.071, "hse06": 3.952, "dielectric_dependent_pbe0": 4.939, "dielectric_dependent_pbe0_with_vibrations": 4.675}, "cations": {"Ba": {"anions_around": 5.188, "median_bond_angstrom": 2.677}, "Zr": {"anions_around": 4.875, "median_bond_angstrom": 2.048}}, "largest_force_left_ev_angstrom": 0.06, "structure_from_learned_potential": {"lattice_angstrom": [[12.42, 0.0, 0.0], [0.0, 12.42, 0.0], [0.0, 0.0, 12.42]], "sites_fractional": [["Zr", 0.0212, 0.2541, 0.5411], ["Ba", 0.5011, 0.0124, 0.6557], ["Zr", 0.1283, 0.3106, 0.0345], ["O", 0.5189, 0.9656, 0.0546], ["Ba", 0.5297, 0.3327, 0.7607], ["Zr", 0.6713, 0.5791, 0.8948], ["O", 0.7942, 0.2249, 0.99], ["O", 0.9791, 0.6589, 0.2765], ["Ba", 0.4728, 0.8392, 0.9063], ["Zr", 0.7327, 0.2628, 0.3723], ["Ba", 0.2086, 0.6455, 0.2676], ["Ba", 0.9559, 0.5531, 0.0753], ["O", 0.9105, 0.9548, 0.0522], ["O", 0.2872, 0.3279, 0.0603], ["Ba", 0.3473, 0.1341, 0.0124], ["Ba", 0.0377, 0.6586, 0.5476], ["O", 0.0398, 0.4084, 0.9408], ["Ba", 0.6987, 0.5068, 0.5465], ["O", 0.4973, 0.5265, 0.5082], ["O", 0.6533, 0.1649, 0.4965], ["O", 0.1699, 0.1993, 0.9078], ["O", 0.0869, 0.3672, 0.4406], ["Ba", 0.4487, 0.7424, 0.4709], ["Zr", 0.8199, 0.7135, 0.3403], ["O", 0.7082, 0.2157, 0.7383], ["Ba", 0.9529, 0.4558, 0.3311], ["Ba", 0.9679, 0.7274, 0.8331], ["O", 0.9327, 0.1478, 0.6454], ["O", 0.0786, 0.7168, 0.0323], ["Zr", 0.4779, 0.4664, 0.3534], ["O", 0.8477, 0.5987, 0.4536], ["Ba", 0.4824, 0.1669, 0.3424], ["Ba", 0.1531, 0.4768, 0.7882], ["O", 0.4, 0.6072, 0.3221], ["Ba", 0.3841, 0.9135, 0.2033], ["O", 0.4535, 0.1529, 0.8264], ["O", 0.0905, 0.1322, 0.4651], ["Ba", 0.0145, 0.8517, 0.2051], ["O", 0.8209, 0.3273, 0.2538], ["O", 0.3686, 0.3516, 0.3668], ["O", 0.0754, 0.1746, 0.108], ["O", 0.2013, 0.8391, 0.3076], ["Ba", 0.2522, 0.9961, 0.4288], ["Ba", 0.0628, 0.0315, 0.9417], ["O", 0.6383, 0.5692, 0.7355], ["O", 0.6917, 0.1401, 0.2771], ["O", 0.7727, 0.712, 0.1835], ["O", 0.3039, 0.0055, 0.627], ["Ba", 0.74, 0.8485, 0.0226], ["O", 0.1063, 0.3147, 0.6575], ["Ba", 0.8739, 0.3311, 0.8423], ["Ba", 0.6833, 0.3697, 0.0944], ["O", 0.2393, 0.9043, 0.9458], ["O", 0.2729, 0.6642, 0.8616], ["O", 0.3425, 0.3962, 0.7118], ["O", 0.7614, 0.9906, 0.5932], ["O", 0.6599, 0.7371, 0.389], ["O", 0.7886, 0.4905, 0.9638], ["Ba", 0.6372, 0.1015, 0.919], ["Ba", 0.6802, 0.9598, 0.3959], ["O", 0.6355, 0.9281, 0.8278], ["O", 0.3294, 0.7142, 0.102], ["Ba", 0.6965, 0.7996, 0.695], ["Ba", 0.5668, 0.6814, 0.1941], ["Ba", 0.968, 0.964, 0.5453], ["Ba", 0.1889, 0.2573, 0.2846], ["O", 0.8777, 0.86, 0.3759], ["Ba", 0.2647, 0.4411, 0.5316], ["O", 0.6201, 0.3726, 0.384], ["O", 0.0388, 0.8278, 0.6695], ["O", 0.4821, 0.8008, 0.674], ["Ba", 0.2448, 0.8248, 0.6997], ["O", 0.3246, 0.1018, 0.2405], ["Ba", 0.4018, 0.4995, 0.0372], ["O", 0.9967, 0.5769, 0.7177], ["O", 0.771, 0.7141, 0.8698], ["Zr", 0.7713, 0.1518, 0.6119], ["O", 0.0879, 0.4121, 0.1663], ["Ba", 0.2583, 0.1907, 0.7265], ["O", 0.4695, 0.9552, 0.3991], ["Ba", 0.8747, 0.1418, 0.1478], ["O", 0.848, 0.2782, 0.4961], ["O", 0.5702, 0.6718, 0.9832], ["Zr", 0.2272, 0.7499, 0.9874], ["O", 0.534, 0.4798, 0.1972], ["O", 0.563, 0.4442, 0.9264], ["Ba", 0.427, 0.5957, 0.7122], ["O", 0.2536, 0.6476, 0.5778]]}, "structure_after_r2scan": {"lattice_angstrom": [[12.885, -0.375, 0.339], [-0.375, 11.589, -0.43], [0.339, -0.43, 12.777]], "sites_fractional": [["Zr", 0.0297, 0.2489, 0.5334], ["Ba", 0.5012, 0.0283, 0.6507], ["Zr", 0.1239, 0.3178, 0.0402], ["O", 0.5019, 0.0301, 0.066], ["Ba", 0.5372, 0.3427, 0.752], ["Zr", 0.6689, 0.5872, 0.8949], ["O", 0.7981, 0.2383, 0.004], ["O", 0.9875, 0.6734, 0.2742], ["Ba", 0.4786, 0.8661, 0.9129], ["Zr", 0.723, 0.2621, 0.3842], ["Ba", 0.2013, 0.6154, 0.2669], ["Ba", 0.9583, 0.5726, 0.0864], ["O", 0.9132, 0.9458, 0.0754], ["O", 0.2749, 0.336, 0.0743], ["Ba", 0.3353, 0.1295, 0.0116], ["Ba", 0.0389, 0.6138, 0.5588], ["O", 0.0484, 0.4225, 0.953], ["Ba", 0.6744, 0.5488, 0.5295], ["O", 0.4773, 0.5415, 0.4968], ["O", 0.6531, 0.1706, 0.5127], ["O", 0.158, 0.203, 0.9086], ["O", 0.0909, 0.3816, 0.4459], ["Ba", 0.4087, 0.7481, 0.4645], ["Zr", 0.8344, 0.7029, 0.34], ["O", 0.7166, 0.2372, 0.739], ["Ba", 0.9549, 0.4462, 0.3354], ["Ba", 0.949, 0.6841, 0.8328], ["O", 0.9314, 0.1641, 0.6418], ["O", 0.0674, 0.7398, 0.0011], ["Zr", 0.4767, 0.4574, 0.3479], ["O", 0.8587, 0.6069, 0.4598], ["Ba", 0.4954, 0.1394, 0.2568], ["Ba", 0.1603, 0.4536, 0.789], ["O", 0.4026, 0.6019, 0.3042], ["Ba", 0.3662, 0.8809, 0.1901], ["O", 0.4496, 0.144, 0.8185], ["O", 0.0747, 0.1136, 0.4445], ["Ba", 0.0318, 0.8859, 0.2329], ["O", 0.8077, 0.3349, 0.2656], ["O", 0.3705, 0.3311, 0.3565], ["O", 0.0707, 0.1732, 0.1127], ["O", 0.2112, 0.8303, 0.3209], ["Ba", 0.2592, 0.0153, 0.4242], ["Ba", 0.0623, 0.0088, 0.9628], ["O", 0.6227, 0.5734, 0.7437], ["O", 0.6974, 0.122, 0.2899], ["O", 0.7791, 0.6335, 0.2006], ["O", 0.3121, 0.9953, 0.6093], ["Ba", 0.7383, 0.8732, 0.0148], ["O", 0.1414, 0.2829, 0.63], ["Ba", 0.886, 0.3375, 0.8405], ["Ba", 0.7142, 0.4146, 0.1079], ["O", 0.2589, 0.9081, 0.9638], ["O", 0.2635, 0.6629, 0.8413], ["O", 0.3515, 0.3892, 0.7128], ["O", 0.7626, 0.9929, 0.594], ["O", 0.677, 0.7194, 0.3954], ["O", 0.8008, 0.5209, 0.9387], ["Ba", 0.6294, 0.1524, 0.9253], ["Ba", 0.6767, 0.9511, 0.4081], ["O", 0.6493, 0.9509, 0.86], ["O", 0.2908, 0.6819, 0.0901], ["Ba", 0.693, 0.8207, 0.7088], ["Ba", 0.5901, 0.6857, 0.217], ["Ba", 0.9565, 0.9465, 0.5519], ["Ba", 0.191, 0.2537, 0.2733], ["O", 0.8732, 0.8726, 0.365], ["Ba", 0.2773, 0.4236, 0.5325], ["O", 0.6123, 0.3773, 0.3905], ["O", 0.0289, 0.8064, 0.6751], ["O", 0.4898, 0.8195, 0.691], ["Ba", 0.2264, 0.8251, 0.7005], ["O", 0.3028, 0.0826, 0.2262], ["Ba", 0.4173, 0.4988, 0.0541], ["O", 0.9953, 0.5123, 0.7167], ["O", 0.7659, 0.7353, 0.8612], ["Zr", 0.7766, 0.1668, 0.6081], ["O", 0.0841, 0.4273, 0.1745], ["Ba", 0.2652, 0.1789, 0.7363], ["O", 0.4767, 0.9314, 0.3508], ["Ba", 0.8676, 0.1504, 0.1534], ["O", 0.8513, 0.2723, 0.4839], ["O", 0.5832, 0.6904, 0.0012], ["Zr", 0.2182, 0.7416, 0.9756], ["O", 0.5401, 0.4595, 0.1974], ["O", 0.5771, 0.4383, 0.9324], ["Ba", 0.4236, 0.6092, 0.7066], ["O", 0.2514, 0.647, 0.5774]]}, "run_times": ["r²SCAN and HSE06 on the channel in our DFT code, 2 runs (3 to 12 atoms): 24 to 45 s each on 16 vCPUs (AMD EPYC, Intel Xeon).", "melt and quench of the film with PET-MAD, 16 runs (122 atoms): 1,256 to 3,727 s each on 4 vCPUs (AMD EPYC).", "relaxation of the sheet on the film with PET-MAD and D3, 16 runs (158 atoms): 261 to 761 s each on 4 vCPUs (AMD EPYC, Intel Xeon).", "r²SCAN+rVV10 relaxation of the stack in our DFT code, 16 runs (158 atoms): 106 to 368 s each on 16 vCPUs (AMD EPYC, Intel Xeon).", "melt, quench and vibrations of the glass with PET-MAD, on its energy's gradient, 6 runs (88 atoms): 2,381 to 2,729 s each on 4 vCPUs (AMD EPYC).", "r²SCAN relaxation of the glass in our DFT code, 6 runs (88 atoms): 186 to 476 s each on 16 vCPUs (AMD EPYC, Intel Xeon).", "levels of the glass in our DFT code, once with HSE06 and twice with dielectric-dependent PBE0, 6 runs (88 atoms): 244 to 349 s each on 16 vCPUs (AMD EPYC)."]}